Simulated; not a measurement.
{"formula": "Cu3PSe4", "space_group": "Pmn2_1", "property": "point defect", "of": {"defect": "N on Se's site", "site": ["Se", "2a", 0, 0.1453, 0.623]}, "method": {"name": "r²SCAN supercell at one k-point, searched from several starting structures in PBEsol, corrected for its size, and set against HSE06's band edges", "program": "VASP 6.6.1, with our DFT code for the band edges and the permittivity, and pydefect 0.10.1 for the correction", "known_error": "Twenty-four acceptors' levels were 0.26 eV from measured ones on average, and mostly too deep; formation energies were 0.5 eV off for Schottky and Frenkel pairs, nearly all in halides, and a like calculation of neutral oxygen vacancies was 0.8 eV off."}, "notes": ["N₂ is taken as no richer than at 1000 K and 1 bar, and all else is at 0 K.", "Only the nearest neighbours are listed, so longer bonds may be left out.", "The remaining notes are on the crystal's structure and ground state.", "r²SCAN puts Cu's and Ag's filled d levels too high, so such a compound's gap is typically 0.6 to 1.1 eV too narrow, and can close."], "caution": "Some of these results are doubtful; see the notes after them.", "structure": {"cell": {"a": 7.675, "b": 6.668, "c": 6.377}, "sites": [["Cu", "2a", 0, 0.1539, 0], ["Cu", "4b", 0.2465, 0.3242, 0.4897], ["P", "2a", 0, 0.8275, 0.4989], ["Se", "2a", 0, 0.1453, 0.623], ["Se", "2a", 0, 0.8214, 0.1423], ["Se", "4b", 0.2427, 0.6639, 0.6168]], "relaxed_in": "r²SCAN", "starting_structure": "a measured one from the Crystallography Open Database"}, "values": {"host_band_gap_eV": 1.06, "stable_charges": [0, -1], "transition_levels": [{"charges": "0/-1", "above_valence_band_eV": 0.04, "below_conduction_band_eV": 1.02, "kind": "shallow acceptor"}], "formation_energy_with_fermi_level_at_valence_band_top_eV": {"0": 2.09, "-1": 2.12}, "formation_energy_with_fermi_level_in_mid_gap_eV": 1.59, "growth_for_these_energies": {"favours_the_defect": "most", "chemical_potentials_from_elements_at_0_K_eV": {"N": -1.03, "Se": -0.25}, "in_equilibrium_with": ["N₂ gas at 1000 K and 1 bar", "solid CuSe from our own calculations", "solid CuP₂ from the Materials Project"]}}, "ground_state": {"method": "r²SCAN", "program": "our DFT code", "energy_above_hull_meV_per_atom": 0, "magnetic_order": "none"}, "notes_on_the_results": {"notes": ["Charges from +1 to −1 were calculated, in a supercell of 64 atoms whose images lie 12.0 Å apart. There, at one mean-value k-point, away from Γ, VASP relaxed eight defect structures with PBEsol, and then, with r²SCAN, the best at each charge that the defect held. A relaxation stops, often at its first step in the second functional, once it is predicted to gain under 4 meV more in the first or 8 meV in the second, and that gain is counted. One that runs out of steps may have up to 50 meV left. The size correction (after Kumagai and Oba) uses a static permittivity of 12.3 to 13.1 by axis, from our DFT code's perturbation theory with r²SCAN. That functional gives this crystal a direct gap of only 0.34 eV, so the permittivity is a rough one, from a coarse k-mesh that avoids the points of high symmetry. Of three sites it is on the one that is lowest at a charge of −1, by 0.06 and 0.12 eV in PBEsol. Its other charges were started only there, and on another site its levels may differ.", "Aligned by the mean electrostatic potential, HSE06's valence-band top lies 0.53 eV below r²SCAN's, and its conduction-band bottom 0.19 eV above r²SCAN's, whose gap is 0.34 eV with the supercell's settings. Unless it is said below, a deep level stays put while those edges move, so its depth changes by that edge's shift.", "The level (0/−1) is shallow: no deeper state of its hole was found by a search that began in PBEsol, and a hydrogen-like model with a calculated band mass of 0.44 free-electron masses binds it by roughly 0.038 eV.", "At a charge of −1, it has 1 P at 1.59 Å and 3 Cu at 1.99 Å, where Se had 1 P at 2.26 Å and 3 Cu at 2.40 Å, and lies 0.4 Å off the site."]}, "run_times": {"this_property": ["Our DFT code, r²SCAN single point (16 atoms, 36 k-points): 10 s on 4 vCPUs (AMD EPYC).", "Our DFT code, HSE06 single point with band energies (16 atoms, 54 k-points, bands at 3 k-points): 4.8 min on 16 vCPUs (AMD EPYC).", "Our DFT code, r²SCAN single point with band energies (16 atoms, 64 k-points, bands at 4 k-points): 28 s on 4 vCPUs (AMD EPYC).", "Our DFT code, r²SCAN DFPT permittivity and Born charges with their ground state (16 atoms, 36 k-points): 5.7 min on 16 vCPUs (AMD EPYC).", "Our DFT code, r²SCAN DFPT Γ-point phonons with their ground state (16 atoms, 36 k-points): 51 min on 16 vCPUs (AMD EPYC).", "pydefect, finite-size charge corrections, 7 runs: 2 s each on 4 vCPUs (AMD EPYC), summing to 14 s.", "Its runs, timed or not, include those on the perfect crystal, and any on an element, but not those behind its hull of competing phases."]}}